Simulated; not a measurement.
{"formula": "Ba4BiAsO", "space_group": "I4mm", "property": "orbital make-up of the electronic states", "method": {"name": "r²SCAN+rVV10, with Löwdin's projections of the states", "program": "our DFT code", "known_error": "In our tests on 61 crystals, our DFT code and VASP agreed within 0.05 eV on a centre and 1 point on a share nine times in ten, but another choice of orbitals often changes a share by 10 to 60% of itself, and typically moves a centre by 0.1 eV, or by 0.3 for an early metal's d and 0.7 for a metal's p."}, "notes": ["Our DFT code projects the states on free atoms' orbitals, made orthogonal by Löwdin's method, and our own script averages over energy, so counts and shares are approximate.", "A shell's centre is the mean energy of the middle 80% of its filled states, over all its element's atoms, and its marks are the means around their 10% and 90% points. Its count includes its share of the bonds, so a formally empty shell has one too.", "What a shell has below the lowest energy that is counted, as in the 2s bands of N, O and F, is left out, so its count can be short.", "Energies are from the valence-band top, and states are counted down to −12 eV, or −17 for Ba 5p, Bi 6s and As 4s. A shell may have gaps between its marks, so its centre is a mean and needn't be a level. Weight in a distant band can pull a mark far out, and the centre too.", "The shares of the highest filled and the lowest empty state are means over any states that are degenerate with them. Those within 0.3 eV can differ, since a flatter band nearby can outweigh that state.", "The rest of the states lies in shells that aren't named, such as most elements' outer s, or in no orbital, as between the atoms. Most metals' empty p shells aren't projected on, so their neighbours' counts and shares take in part of that weight.", "The empty d shell of Ba is projected on for the shares, and not for the counts.", "The d shell of Ba is wide enough to take in part of the neighbours' states, so its weight in the filled states can be too high.", "These states are calculated without spin–orbit coupling, which would split Ba 5p and Bi 6p, and could mix or swap the make-up of the band edges.", "The remaining notes are on the crystal's structure and ground state.", "The ground state's two gaps alone don't show whether spin–orbit coupling has inverted the bands.", "Without spin–orbit coupling, the gap in r²SCAN+rVV10 of a compound of Pb, Bi or Po can be far wider than the real one, as it is in PbTe and Bi₂Te₃.", "With spin–orbit coupling a gap in r²SCAN+rVV10 is usually too narrow, unless the bands are inverted, so it needn't be nearer the real one than the gap without."], "values": {"filled_shells": {"Ba 5p": {"electrons_per_atom": 5.9, "centre_eV": -13.4, "lower_mark_eV": -13.9, "upper_mark_eV": -12.7}, "Bi 6s": {"electrons_per_atom": 1.8, "centre_eV": -9.47, "lower_mark_eV": -9.7, "upper_mark_eV": -9.4}, "Bi 6p": {"electrons_per_atom": 4.8, "centre_eV": -0.95, "lower_mark_eV": -1.7, "upper_mark_eV": -0.5}, "As 4s": {"electrons_per_atom": 1.8, "centre_eV": -9.02, "lower_mark_eV": -9.4, "upper_mark_eV": -9.0}, "As 4p": {"electrons_per_atom": 4.8, "centre_eV": -1.05, "lower_mark_eV": -1.6, "upper_mark_eV": -0.6}, "O 2p": {"electrons_per_atom": 5.3, "centre_eV": -3.01, "lower_mark_eV": -3.6, "upper_mark_eV": -2.3}}, "shares_within_0.3_eV_of_the_valence_band_top_percent": {"Bi 6p": 55, "As 4p": 26, "Ba 5d": 14, "the rest": 5}, "shares_within_0.3_eV_of_the_conduction_band_bottom_percent": {"Ba 5d": 91, "Bi 6p": 3, "As 4p": 2, "the rest": 4}, "shares_of_the_highest_filled_state_percent": {"Bi 6p": 59, "As 4p": 35, "Ba 5d": 2, "the rest": 5}, "shares_of_the_lowest_empty_state_percent": {"Ba 5d": 97, "the rest": 3}}, "structure": {"cell": {"a": 5.169, "c": 18.385}, "sites": [["Ba", "2a", 0, 0, 0], ["Ba", "2a", 0, 0, 0.3566], ["Ba", "4b", 0, 0.5, 0.1608], ["Bi", "2a", 0, 0, 0.8048], ["As", "2a", 0, 0, 0.5341], ["O", "2a", 0, 0, 0.1395]], "relaxed_in": "r²SCAN+rVV10", "starting_structure": "a calculated one, made by putting other elements into a structure from the Materials Project or the Crystallography Open Database and relaxing it with the learned potential PET-OMat"}, "ground_state": {"method": "r²SCAN+rVV10", "program": "our DFT code", "energy_above_hull_meV_per_atom": 0, "magnetic_order": "none"}, "notes_on_the_results": {"notes": ["The highest energy at which Ba 5p holds most of the states is −12.44 eV, and the next band begins 2.75 eV above that."]}, "run_times": {"this_property": ["Our DFT code, r²SCAN+rVV10 single point with density of states, 2 runs (7 atoms, 6×6×6 k-mesh, 11×11×11 k-mesh for the density of states): 24 to 26 s each on 16 vCPUs (AMD EPYC).", "Of these, the runs added for the analysis of the shells (methods run: r²SCAN+rVV10) used 6.4 vCPU-minutes.", "Of these, the runs added for the analysis of the band edges (methods run: r²SCAN+rVV10) used 6.9 vCPU-minutes.", "A calculation may also rest on runs that weren't added for it."]}}